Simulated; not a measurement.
{"formula": "V3Sn", "space_group": "Pm-3n", "property": "relaxed structure and ground state", "method": {"name": "r²SCAN+D4", "program": "dft", "in_general": "The crystal is relaxed with density functional theory in a plane-wave PAW code, using r²SCAN+D4, with spin. That is r²SCAN, a meta-GGA functional, with the D4 correction for dispersion forces. DFT starts from a learned potential's guess (PET-MAD or PET-OMat) where that lies near the starting structure, and from the starting structure too where the guess goes far. A few collinear magnetic orders are tried wherever a moment survives, and the relaxation keeps the starting symmetry unless such an order lowers it. All this is at 0 K, for perfectly ordered crystals, without zero-point energy, spin–orbit coupling or a Hubbard U. D4 adds an attraction between pairs of atoms, whose strength goes by their elements, their numbers of neighbours and their estimated charges, and a term for triples. For many elements the pairs' strength can change abruptly with the number of neighbours, which put steps of up to 40 meV per atom in the energies of their measured crystals as we scaled the cells. Such steps turned up with Be, Na, Mg, K, Ca, Cr, Mn, Fe, Co, Ni, Rb, Sr, Tc, Ru, Pd, In, Sn, Cs, Ba, Eu, Re, Os, Tl and Pb, though seldom with some of them. Smaller ones, of up to about 7 meV per atom, also turned up with some of the other elements, most often Mo and W.", "caveats": ["Grey tin, the reference for Sn, really lies about 0.02 eV per atom below white tin, the metal (Mehl et al., arXiv:2010.07168), and r²SCAN makes that 0.13. So a metal's formation energy can be about 0.1 eV too high for each Sn atom, as our fit to measured intermetallics also finds, with a wide scatter. That changes its energy above competing phases only as far as elemental Sn is one of those competing phases.", "In our tests, without D4, r²SCAN made most magnetic metals' net moments too large, a few by over half. A weak moment can be several times too large, and even a large one may not be real."]}, "notes": ["Grey tin, the reference for Sn, really lies about 0.02 eV per atom below white tin, the metal (Mehl et al., arXiv:2010.07168), and r²SCAN makes that 0.13. So a metal's formation energy can be about 0.1 eV too high for each Sn atom, as our fit to measured intermetallics also finds, with a wide scatter. That changes its energy above competing phases only as far as elemental Sn is one of those competing phases.", "In our tests, without D4, r²SCAN made most magnetic metals' net moments too large, a few by over half. A weak moment can be several times too large, and even a large one may not be real.", "The dispersion term of r²SCAN+D4 can change abruptly with an atom's number of neighbours. As we scaled measured crystals' cells, this put steps of up to 7 meV per atom in the energies of some with Sn. We didn't check this crystal or its elements' references for such a step. One could make its cell and energy wrong."], "values": {"volume_Å3_per_atom": 15.72, "density_g_per_cm3": 7.17, "formation_energy_eV_per_atom": -0.162, "band_gap_eV": 0.0, "magnetic_order": "antiferromagnetic", "net_spin_moment_μB_per_formula_unit": 0.0, "largest_atomic_spin_moment_μB": 1.47}, "structure": {"cell": {"a": 5.01}, "sites": [["V", "6c", 0.25, 0, 0.5], ["Sn", "2a", 0, 0, 0]], "relaxed_in": "r²SCAN+D4", "starting_structure": "a measured one from the Crystallography Open Database", "before_relaxation": {"space_group": "Pm-3n", "cell": {"a": 4.97}, "sites": [["V", "6c", 0.25, 0, 0.5], ["Sn", "2a", 0, 0, 0]]}}, "measured": ["Measured at an unlisted temperature: a = 4.970 Å (Kanematsu, Transactions of the Japan Institute of Metals, 1986; COD 1540204). The relaxed volume is 2.4% larger."], "notes_on_the_results": {"notes": ["Relaxed V₃Sn: space group Pm-3n, 8 atoms in the primitive cell, 15.72 Å³ per atom, 7.17 g/cm³", "Neighbours: V has 10 V (2 at 2.51 and 8 at 3.07 Å) and 4 Sn at 2.80 Å. Sn has 12 V at 2.80 Å [icosahedron].", "Formation energy: −0.162 eV per atom, from bcc V (space group Im-3m) and grey Sn (space group Fd-3m).", "Magnetism: antiferromagnetic, with no net moment. Spins are opposed in all of the V–V pairs at 2.51 Å and in half at 3.07 Å. The spins form alternating (111) layers, 1.4 Å apart. The moments within atomic spheres, whose radii are about 0.4 of each atom's shortest bond and so grow with it, are V ±1.47 μB.", "This is the lowest state found from 19 collinear starts. On one structure close to the final one, rougher runs with fewer k-points give the states these energies in meV per V, by the share of V–V pairs that are opposed: this order (all at 2.51 Å), −66; 2/3 at 2.51 Å, −44; half at 2.51 Å (0.3 μB on V), −0.6; parallel (0.1 μB on V), 0. With each relaxed and with the full k-points, this state lies 47 meV per V below the state without moments.", "This order strains the crystal by up to 0.3% and shifts atoms by up to 0.04 Å, which is averaged out in the structure above.", "Band gap (r²SCAN+D4): none, or under 0.05 eV, as the valence and conduction bands touch or nearly do. They are at most 0.02 eV apart, and the search goes no further. The density of states at the Fermi level, averaged over about 0.1 eV, is 0.17 per eV per atom."]}, "run_times": {"this_calculation": ["r²SCAN+D4 single point, 18 runs: from 4 s (8 atoms, 256 k-points, light settings) to 52 s (8 atoms, 686 k-points, spin-polarised) on 4 vCPUs (AMD EPYC), summing to 5.1 min.", "r²SCAN+D4 single point, 5 runs (16 atoms, 128 k-points, spin-polarised, light settings): 5 to 11 s each on 16 vCPUs, summing to 37 s.", "r²SCAN+D4 relaxation, 5 runs (8 atoms, 500 k-points, spin-polarised): from 7 s (5 steps) to 34 s (8 steps) on 16 vCPUs, summing to 78 s.", "r²SCAN+D4 single point with band energies, 4 runs (8 atoms, 686 k-points, spin-polarised): from 12 s (bands at 12 k-points) to 40 s (bands at 667 k-points) on 16 vCPUs, summing to 86 s.", "Together these used 74 vCPU-minutes."]}}